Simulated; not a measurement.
{"formula": "Dy3CuGeS7", "space_group": "P6_3", "property": "piezoelectric response", "method": {"name": "r²SCAN, from the Berry phases and stresses of strained cells, the Born charges and the vibrations at Γ, at 0 K", "program": "our DFT code", "known_error": "In our tests of r²SCAN on three crystals like wurtzite, d₃₃ was 2 to 20% from the measured one, and a soft crystal's coefficients, or those whose electrons' and atoms' parts largely cancel, can be much further off; none of those tests used our PAW files with 4f in the core."}, "notes": ["The coefficients are the independent ones of one domain, in Voigt's notation, with x along a and y in the plane of a and b. e is for a held strain, and d for a free crystal. Both change sign in the inverted crystal.", "The remaining notes are on the crystal's structure and ground state.", "Dy is calculated as trivalent, with its 4f electrons held in the core, so their moment and levels are left out. Its PAW file is pslibrary's, regenerated with an added f projector that was set by agreement with VASP.", "r²SCAN puts Cu's and Ag's filled d levels too high, so such a compound's gap is typically 0.6 to 1.1 eV too narrow, and can close."], "structure": {"cell": {"a": 9.822, "c": 5.837}, "sites": [["Dy", "6c", 0.1357, 0.3582, 0], ["Cu", "2a", 0, 0, 0.0665], ["Ge", "2b", "1/3", "2/3", 0.4181], ["S", "2b", "1/3", "2/3", 0.7933], ["S", "6c", 0.1013, 0.2586, 0.5451], ["S", "6c", 0.0982, 0.577, 0.2587]], "relaxed_in": "r²SCAN", "starting_structure": "a calculated one from the Materials Project"}, "values": {"largest_longitudinal_e_C_per_m2": 1.77, "largest_longitudinal_d_pC_per_N": 65.2, "largest_shear_d_pC_per_N": 68.8, "size_of_hydrostatic_d_pC_per_N": 20.0, "largest_longitudinal_g_mV_m_per_N": 238, "largest_thickness_coupling_k2_percent": 24.9, "largest_shear_thickness_coupling_k2_percent": 28.1, "largest_clamped_film_e31f_C_per_m2": 1.9, "largest_harvesting_figure_GPa": 17.9, "e_C_per_m2": {"e14": 0.07, "e15": 0.27, "e31": 0.33, "e33": -1.77}, "d_pC_per_N": {"d14": 1.8, "d15": 6.5, "d31": 22.6, "d33": -65.2}, "elastic_constants_GPa": {"C11": 134, "C12": 43.0, "C13": 56.3, "C33": 66.2, "C44": 41.1}}, "ground_state": {"method": "r²SCAN", "program": "our DFT code", "energy_above_hull_meV_per_atom": 0, "magnetic_order_without_4f_moments": "none"}, "notes_on_the_results": {"notes": ["The longitudinal e is largest in size along c, at −1.77 C/m². Of that, −0.11 comes from the electrons with the atoms held, and −1.66 from the atoms' shifts, to which the vibration at 176 cm⁻¹ (71% S and 21% Dy, by kinetic energy) gives −1.03.", "A plate's most nearly longitudinal thickness vibration has a coupling k² of up to 24.9%, with the plate's normal along c. Along it, the static permittivity with the cell held is 16.2, and the stiffness against stretching is 66 GPa. A shear thickness vibration's k² is up to 28.1%, with the normal along any direction 32° from c. Its motion is along (x, y, z) = (0.71, −0.02, −0.70) if the normal lies between x and z, with an e of 1.03 C/m² in size and a stiffness at zero field of 19.5 GPa. The static permittivity along that normal is 15.7.", "In a film that its substrate holds in the plane, the transverse coefficient e₃₁,f, which is the charge on its faces for a stretch in the plane, is up to 1.90 C/m² in size, with the film's normal along any direction 19° from c. With that normal, e₃₁,f is +1.90 C/m² for a stretch along (x, y, z) = (−0.01, 1.00, 0.00) if the normal lies between x and z, against +1.32 for one across that. Of the +1.90, +0.11 comes from the electrons with the atoms held, and +1.79 from the atoms' shifts. The harvesting figure e₃₁,f²/ε is up to 17.9 GPa, with the normal along any direction 13° from c, where e₃₁,f is 1.88 C/m² in size and the film's relative permittivity is 22.3.", "In size, the largest longitudinal d is 65.2 pC/N, along c. The largest voltage coefficient g of a plate with electrodes on its faces, which is d over the free crystal's permittivity, both along its normal, is 238 mV m/N, along c. The largest shear coefficient of any cut is 68.8 pC/N in size, with the field along any direction 35° from c, and the shear in a plane that contains the field. The hydrostatic coefficient, which is the polarisation that an equal pressure on all sides gives, is 20.0 pC/N in size. For a field along the polar axis, in whichever sense gives the larger result, the least of the three principal strain coefficients is −22.6 pC/N."]}, "run_times": {"this_property": ["Our DFT code, r²SCAN DFPT Γ-point phonons, permittivity and Born charges with their ground state (24 atoms, 45 k-points, 288-point k-mesh for the field's response in a reduced basis): 33 min on 16 vCPUs (Intel Xeon).", "Our DFT code, r²SCAN single point with Berry-phase polarisation, 3 runs (24 atoms, 45 k-points): 25 to 26 s each on 4 vCPUs (Intel Xeon), summing to 77 s.", "Our DFT code, r²SCAN single point with Berry-phase polarisation, 2 runs (24 atoms, 45 k-points): 20 to 24 s each on 16 vCPUs (Intel Xeon).", "Together these used 9.2 vCPU-hours."]}}